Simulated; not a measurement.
{"formula": "Ga4As3P", "space_group": "P-43m", "property": "barrier to an ion's migration", "of": {"ion": "P", "charge": -3, "mechanism": "vacancy", "path": "the easiest"}, "method": {"name": "r²SCAN in a supercell, on paths from nudged elastic bands in the learned potential PET-OMat", "program": "The DFT code, with UPET 0.3.1 and ASE 3.30 for the paths", "known_error": "Ions with a charge of over 2, whose supercells err more, weren't tested against measurements, but plain r²SCAN missed 15 measured barriers of other vacancies by 0.12 eV on average."}, "notes": ["Within one search, any second potential only recalculates the energies, with no atom moved, and its figures aren't given here.", "The remaining notes are on the crystal's structure and ground state.", "The gap in r²SCAN is typically 20 to 30% too narrow, by our tests."], "values": {"barrier_eV": null}, "structure": {"cell": {"a": 5.611}, "sites": [["Ga", "4e", 0.2457, 0.2457, 0.2457], ["As", "3c", 0, 0.5, 0.5], ["P", "1a", 0, 0, 0]], "relaxed_in": "r²SCAN", "starting_structure": "an ordered model of a disordered alloy, made by putting other elements into a structure from the Materials Project or the Crystallography Open Database and relaxing it with the learned potential PET-OMat"}, "ground_state": {"method": "r²SCAN", "program": "dft", "energy_above_hull_meV_per_atom": 5, "magnetic_order": "none"}, "notes_on_the_results": {"notes": ["No barrier is given, since with the charge of P as a simple ion, the vacancy's supercell has no gap left, so either that isn't its charge or the supercell is too small.", "The search ran in the learned potential PET-OMat, in a supercell of 64 atoms that repeats every 11.2 Å, with the crystal's lattice held. The vacancy is made by removing P³⁻, against a uniform background charge. A real vacancy may take a lower charge than that.", "Energies are counted from the vacancy's lowest form, and the potential's values, with the same correction for the cell's size, are in brackets. Those come from structures that the potential relaxed and DFT didn't. The hop calculated in r²SCAN is one of 7.94 Å along ⟨110⟩, with its saddle at 4.18 eV (3.95).", "DFT's steps broke off before they had settled the saddle at 4.18 eV, so that energy is only the last step's, and is no result. The potential's own energies, on structures that it relaxed and DFT didn't, give 3.95 eV. Taken as they stand, DFT's give a path in all three directions at 4.18 eV, which includes +0.09 eV for the cell's size, from structures that the potential relaxed and DFT didn't. That figure comes from a run that broke down, so it is no result."]}, "run_times": {"this_property": ["The learned potential PET-MAD, relaxations and nudged elastic bands for a vacancy's hops (63 atoms, at least 1 path, minima and saddles relaxed again with 255 atoms): 4.9 min on 16 vCPUs (AMD EPYC).", "The learned potential PET-OMat, relaxations and nudged elastic bands for a vacancy's hops (63 atoms, at least 2 paths, minima and saddles relaxed again with 255 atoms): 10 min on 16 vCPUs (AMD EPYC).", "The learned potential PET-OMat, finite-difference Hessian to precondition DFT's steps, 2 runs (63 atoms): 26 s each on 4 vCPUs (Intel Xeon).", "r²SCAN single point, 16 runs (63 atoms, 1 k-point, charged cell): 20 to 62 s each on 4 vCPUs, summing to 9.4 min.", "Together these used 4.8 vCPU-hours."]}}